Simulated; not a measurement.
{"formula": "La3SbSe6", "space_group": "Cmc2_1", "property": "Bader charges", "method": {"name": "r²SCAN+rVV10, with Bader's analysis of the density", "program": "our DFT code", "known_error": "In our tests on over 100 crystals, our DFT code's and VASP's mean charges of an element differed by 0.01 e in the median, and by about 0.3 e at most, in perchlorates, where our DFT code's match a calculation with all the electrons."}, "notes": ["Sites are numbered by element in the order of the structure's list, and are given only where an element's atoms differ by 0.05 e or more.", "A Bader charge is not an oxidation state: in a salt it's usually smaller, and in an alloy it also counts how the atoms share the space.", "Our own script averages the atoms' charges, and gives any maximum of the density on a bond between two like atoms of a non-metal or metalloid to those atoms.", "The values leave out spin–orbit coupling.", "The remaining notes are on the crystal's structure and ground state.", "The gap in r²SCAN+rVV10 is typically 20 to 30% too narrow, by our tests."], "values": {"mean_charges_e": {"La": 1.86, "Sb": 0.99, "Se": -1.09}, "charges_of_unlike_sites_e": {"Se1": -1.05, "Se2": -1.12, "Se3": -1.21, "Se4": -0.99}, "mean_basin_volumes_Å3": {"La": 22.3, "Sb": 26.6, "Se": 34.8}}, "structure": {"cell": {"a": 11.512, "b": 14.414, "c": 7.29}, "sites": [["La", "4a", 0, 0.098, 0], ["La", "8b", 0.1837, 0.3997, 0.0967], ["Sb", "4a", 0, 0.3242, 0.6155], ["Se", "4a", 0, 0.2663, 0.2505], ["Se", "4a", 0, 0.49, 0.8537], ["Se", "8b", 0.1643, 0.0294, 0.2967], ["Se", "8b", 0.1649, 0.2398, 0.801]], "relaxed_in": "r²SCAN+rVV10", "starting_structure": "a calculated one from the Alexandria database"}, "ground_state": {"method": "r²SCAN+rVV10", "program": "our DFT code", "energy_above_hull_meV_per_atom": 63, "magnetic_order": "none"}, "run_times": {"this_property": ["Our DFT code, r²SCAN+rVV10 single point with Bader charges (20 atoms, 72 k-points): 35 s on 16 vCPUs (AMD EPYC)."]}}